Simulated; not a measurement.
{"formula": "V5Cr4Au", "space_group": "P4/mmm", "property": "electric field gradients and quadrupole couplings", "method": {"name": "r²SCAN", "program": "dft", "known_error": "These runs use the DFT code's usual PAW data, as the ground state did."}, "notes": ["The gradients are for atoms at rest. Vzz is the tensor's principal value of largest size. A coupling is the size of eQVzz/h, for the isotope's tabulated quadrupole moment Q (Stone, IAEA, INDC(NDS)-0833, 2021). A site's number counts its element's sites in the structure's order.", "Spin–orbit coupling is left out, which can move the gradients at and beside Au. In our tests it moved some heavy elements' by next to nothing, and Bi's in Bi₂Se₃ by over half.", "The gradients are those of the magnetic state, whose order, uneven filling of the orbitals or slight distortion can give a site a gradient or an asymmetry that the structure's symmetry forbids. Where it makes a site's atoms differ, the largest is given. An NQR line leaves out the hyperfine field of that order, which would split it.", "The remaining notes are on the crystal's structure and ground state.", "r²SCAN puts the magnetic metals Cr, Fe and Co too low in energy beside many of their compounds, so one that has been made can seem unstable, most of all where that element is among its competing phases.", "r²SCAN can give a metal moments that are too large, or that the real one lacks, and can choose the wrong order."], "structure": {"cell": {"a": 2.995, "c": 14.965}, "sites": [["V", "1a", 0, 0, 0], ["V", "2g", 0, 0, 0.1941], ["V", "2g", 0, 0, 0.3821], ["Cr", "2h", 0.5, 0.5, 0.0974], ["Cr", "2h", 0.5, 0.5, 0.2928], ["Au", "1d", 0.5, 0.5, 0.5]], "relaxed_in": "r²SCAN", "starting_structure": "a calculated one from the Alexandria database"}, "values": {"sites": {"V1": {"Vzz_1e21_V_per_m2": -0.14, "asymmetry": 0.0, "isotope": "51V", "quadrupole_coupling_size_MHz": 0.176, "highest_NQR_line_MHz": 0.038}, "V2": {"Vzz_1e21_V_per_m2": -0.2, "asymmetry": 0.0, "isotope": "51V", "quadrupole_coupling_size_MHz": 0.252, "highest_NQR_line_MHz": 0.054}, "V3": {"Vzz_1e21_V_per_m2": 2.39, "asymmetry": 0.0, "isotope": "51V", "quadrupole_coupling_size_MHz": 3.01, "highest_NQR_line_MHz": 0.645}, "Cr1": {"Vzz_1e21_V_per_m2": -0.37, "asymmetry": 0.0, "isotope": "53Cr", "quadrupole_coupling_size_MHz": 1.34, "highest_NQR_line_MHz": 0.67}, "Cr2": {"Vzz_1e21_V_per_m2": 2.09, "asymmetry": 0.0, "isotope": "53Cr", "quadrupole_coupling_size_MHz": 7.58, "highest_NQR_line_MHz": 3.79}, "Au": {"Vzz_1e21_V_per_m2": -14.5, "asymmetry": 0.0, "Vzz_axis": "along c", "isotope": "197Au", "quadrupole_coupling_size_MHz": 191, "highest_NQR_line_MHz": 95.7}}}, "ground_state": {"method": "r²SCAN", "program": "dft", "energy_above_hull_meV_per_atom": 67, "magnetic_order": "ferrimagnetic"}, "notes_on_the_results": {"notes": ["By Löwdin's projections in the DFT code, Au's d orbitals hold 9.57 electrons, and dxy + dx²−y² − (dxz + dyz)/2 − dz² is +0.05, with z along the axis of Vzz. These counts move charge from anions to cations, so they compare only between sites with like neighbours, and to about 0.03 electron. A positive imbalance makes Vzz more positive, but uneven p orbitals, which aren't counted, often outweigh it.", "The gradient at Au is less sure than the known error says. Those of linear gold(I) were 11 to 38% too small, and those of square-planar gold(III) up to 1.9 mm/s off, most of all where the measured one is near zero.", "At V1, V2, V3, Cr1 and Cr2, a coarser mesh of k-points may change the gradient by up to a quarter, or by 0.04 × 10²¹ V/m² where it is small."]}, "run_times": {"this_property": ["r²SCAN single point with electric field gradients (10 atoms, 2,888 k-points, spin-polarised): 1.7 min on 16 vCPUs (Intel Xeon).", "r²SCAN single point with electric field gradients on a coarser k-mesh as a check (10 atoms, 1,350 k-points, spin-polarised): 2.1 min on 4 vCPUs (Intel Xeon).", "r²SCAN single point (10 atoms, 676 k-points, spin-polarised): 93 s on 4 vCPUs (AMD EPYC).", "Together these used 42 vCPU-minutes."]}}